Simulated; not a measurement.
{"material": "amorphous Sn₄₅Al₃₅Zn₂₀ oxide", "family": "amorphous oxide semiconductors", "design": {"base": "Sn", "second": "Al", "second_percent": 35, "third": "Zn", "third_percent": 20, "fourth": null, "fourth_percent": 0}, "nominal_atomic_percent": {"Al": 13.33, "O": 61.9, "Sn": 17.14, "Zn": 7.62}, "method": "One cell of this glass, which learned potentials quenched from the melt and DFT then relaxed. One cell's values scatter about the glass's. Springs kept the hot anions from pairing. So fast a quench leaves more disorder than a real glass has, and the composition may really crystallise or unmix. VASP then calculated the cells in r²SCAN+rVV10 at one k-point, without spin. A cell counts as relaxed if no force is over 0.15 eV/Å. A learned potential proposes how the ions follow a strain or a field, and directions in which it slides are pinned. That can leave one cell's modulus a fifth too high. The moduli are Voigt's averages, an upper bound. Neighbours are counted within 1.32 times the cation's usual distance to its three nearest anions, and their means are over the cations. The mean bond length averages each kind of bond's median. The formation energy is from the elements' crystals and molecules, whose runs had their own cutoff and k-meshes, with no correction. The electrons' responses are plain r²SCAN's. The spectrum is of independent electrons on a finer mesh, with the empty bands raised by HSE06's shift. Tauc's line is fitted where α is 30,000 to 200,000 per cm, and no gap is given where it ends well below the cells' lowest transitions. The index is at 633 nm, from ε∞ in a finite field, with that spectrum's dispersion.", "check_against_measurements": {"summary": "Against measurements on dense films and bulk glasses of oxides and oxynitrides, this method's mean error, and its root-mean-square error in a change, were: density 1% low and 5% (45 cases); Young's modulus 18% low and 21% (29 cases); index 1% high and 3% (34 cases); dielectric constant κ 3% low and 37% (76 cases); Tauc gap 13% low and 23% (31 cases, and 1 with no value). Over amorphous materials of all sorts, they were 1% high and 2% for 50 bond lengths, and 1% high and 13% for 53 coordination numbers. No formation energy or thermal conductivity was compared.", "properties": {"density": {"bar": "met", "least_change_taken_as_resolved": "12%"}, "Young's modulus": {"bar": "missed, with an error in a change of 21% (23% among films), against a bar of 11% and 64% for predicting no change", "least_change_taken_as_resolved": "26%"}, "refractive index": {"bar": "missed, with an error in a change of 4.1% among films, against a bar of 3.5% and 19% for predicting no change", "least_change_taken_as_resolved": "7%"}, "dielectric constant κ": {"bar": "missed, with an error in a change of 37% (45% among films), against a bar of 15% and 90% for predicting no change", "least_change_taken_as_resolved": "57%"}, "mean bond length": {"bar": "missed, with an error in a change of 2.7% among films, against a bar of 2% and 22% for predicting no change", "least_change_taken_as_resolved": "4%"}, "mean coordination number": {"bar": "missed, with an error in a change of 13% (15% among films), against a bar of 10% and 69% for predicting no change", "least_change_taken_as_resolved": "17%"}}}, "atoms_in_the_cell": {"Al": 14, "O": 63, "Sn": 17, "Zn": 8}, "density_g_per_cm3": 5.532, "youngs_modulus_gpa": 144.399, "mean_coordination": 5.231, "mean_bond_length_angstrom": 1.974, "formation_energy_ev_per_atom": -2.245, "static_dielectric_constant": 13.616, "refractive_index": 1.947, "bulk_modulus_gpa": 118.013, "shear_modulus_gpa": 55.707, "electronic_dielectric_constant": 3.662, "hse06_gap_between_levels_at_gamma_ev": 2.819, "failures": [], "structure_from_the_learned_potential": {"cubic_cell_side_angstrom": 10.571, "positions_angstrom": {"Al": [[5.142, 2.85, 8.697], [7.99, 2.75, 1.726], [6.46, 0.849, 6.713], [0.355, 4.235, 10.473], [9.802, 0.892, 0.151], [8.186, 3.274, 9.585], [8.4, 9.77, 8.746], [5.265, 9.045, 8.066], [3.592, 4.983, 10.003], [1.943, 4.505, 2.509], [1.706, 9.572, 1.41], [3.131, 8.158, 9.83], [9.61, 1.151, 3.606], [8.209, 9.443, 5.472]], "O": [[7.722, 1.603, 3.061], [9.039, 3.709, 2.767], [6.798, 9.022, 8.937], [5.429, 4.426, 3.919], [2.188, 0.858, 8.894], [2.731, 5.996, 3.048], [6.208, 1.359, 8.483], [0.42, 5.57, 9.236], [9.635, 7.254, 1.158], [0.679, 0.166, 6.776], [7.598, 7.692, 5.365], [4.38, 9.362, 9.533], [0.523, 5.935, 6.393], [6.656, 3.922, 8.974], [2.732, 2.977, 2.105], [2.699, 8.254, 0.957], [8.908, 3.167, 7.955], [5.77, 5.262, 6.396], [0.772, 9.067, 2.828], [8.028, 10.422, 7.027], [3.089, 5.18, 6.04], [2.617, 0.505, 1.512], [8.134, 5.008, 5.264], [7.467, 9.026, 2.474], [6.629, 2.639, 6.038], [6.749, 10.442, 4.952], [4.257, 2.337, 7.105], [7.38, 6.83, 10.332], [0.608, 4.982, 1.48], [6.641, 3.726, 1.245], [2.943, 2.542, 4.935], [4.226, 4.349, 8.531], [9.336, 10.05, 4.175], [7.466, 6.07, 2.726], [0.356, 2.368, 0.072], [9.617, 8.416, 8.715], [4.637, 7.826, 6.978], [1.071, 2.85, 7.0], [2.797, 10.553, 5.441], [1.008, 4.402, 4.001], [2.146, 4.0, 10.165], [8.503, 9.731, 0.131], [9.47, 2.114, 5.128], [9.798, 0.636, 1.923], [8.489, 6.042, 7.715], [8.338, 1.991, 0.179], [5.069, 10.254, 6.796], [2.203, 8.115, 5.093], [9.671, 0.533, 8.899], [9.898, 8.619, 6.033], [3.69, 6.598, 9.426], [1.99, 8.417, 8.547], [0.554, 10.025, 0.153], [4.432, 4.981, 0.978], [4.964, 1.765, 3.17], [4.9, 7.418, 4.179], [9.058, 4.581, 10.467], [4.322, 2.249, 10.223], [0.953, 1.016, 3.974], [5.873, 10.51, 1.057], [4.255, 9.868, 3.484], [5.402, 7.477, 1.247], [10.206, 6.718, 4.016]], "Sn": [[2.373, 2.025, 0.115], [2.484, 1.395, 6.926], [0.779, 9.629, 4.947], [9.28, 6.597, 9.585], [0.707, 9.8, 8.672], [6.196, 0.13, 3.045], [7.45, 4.345, 7.132], [6.416, 6.185, 4.542], [6.708, 8.77, 0.47], [9.427, 9.158, 2.016], [4.49, 3.723, 5.579], [6.326, 5.691, 1.041], [9.325, 6.7, 5.927], [9.536, 5.636, 2.489], [3.04, 1.154, 3.437], [1.746, 6.144, 4.813], [4.173, 8.956, 5.341]], "Zn": [[3.838, 7.446, 2.387], [0.744, 2.889, 5.033], [1.069, 4.641, 7.678], [9.732, 1.612, 7.098], [4.847, 3.394, 2.136], [5.149, 0.53, 9.974], [7.872, 3.106, 4.49], [4.137, 6.064, 7.522]]}}, "structure_relaxed_by_dft": {"cubic_cell_side_angstrom": 10.563, "positions_angstrom": {"Al": [[5.138, 2.846, 8.69], [7.989, 2.732, 1.731], [6.451, 0.856, 6.713], [0.35, 4.228, 10.463], [9.789, 0.886, 0.147], [8.165, 3.274, 9.584], [8.388, 9.763, 8.737], [5.256, 9.045, 8.061], [3.588, 4.979, 9.989], [1.949, 4.509, 2.506], [1.704, 9.567, 1.403], [3.126, 8.148, 9.819], [9.594, 1.148, 3.608], [8.197, 9.434, 5.474]], "O": [[7.711, 1.589, 3.066], [9.036, 3.694, 2.77], [6.786, 9.018, 8.936], [5.433, 4.423, 3.912], [2.188, 0.858, 8.885], [2.739, 5.997, 3.048], [6.216, 1.365, 8.489], [0.426, 5.57, 9.235], [9.628, 7.245, 1.157], [0.689, 0.163, 6.764], [7.597, 7.686, 5.364], [4.36, 9.363, 9.524], [0.529, 5.925, 6.396], [6.638, 3.934, 8.972], [2.723, 2.973, 2.105], [2.686, 8.242, 0.947], [8.892, 3.168, 7.958], [5.771, 5.265, 6.39], [0.77, 9.068, 2.82], [8.007, 10.406, 7.023], [3.092, 5.183, 6.039], [2.609, 0.508, 1.508], [8.143, 5.007, 5.267], [7.464, 9.007, 2.474], [6.629, 2.637, 6.039], [6.723, 10.417, 4.953], [4.273, 2.329, 7.091], [7.374, 6.816, 10.319], [0.607, 4.974, 1.479], [6.647, 3.716, 1.248], [2.937, 2.557, 4.931], [4.198, 4.332, 8.507], [9.32, 10.042, 4.177], [7.461, 6.05, 2.724], [0.351, 2.362, 0.065], [9.607, 8.41, 8.703], [4.642, 7.829, 6.965], [1.08, 2.85, 7.005], [2.806, 10.555, 5.425], [1.007, 4.41, 3.997], [2.14, 3.996, 10.151], [8.496, 9.725, 0.127], [9.459, 2.114, 5.13], [9.78, 0.635, 1.92], [8.477, 6.048, 7.716], [8.33, 1.985, 0.176], [5.049, 10.266, 6.804], [2.206, 8.118, 5.081], [9.663, 0.53, 8.886], [9.897, 8.617, 6.038], [3.722, 6.599, 9.428], [1.981, 8.39, 8.532], [0.554, 10.02, 0.145], [4.431, 4.959, 0.967], [4.954, 1.757, 3.181], [4.912, 7.423, 4.181], [9.051, 4.575, 10.462], [4.317, 2.248, 10.217], [0.946, 1.017, 3.971], [5.863, 10.489, 1.066], [4.238, 9.845, 3.458], [5.4, 7.464, 1.253], [10.194, 6.724, 4.015]], "Sn": [[2.368, 2.018, 0.11], [2.495, 1.394, 6.917], [0.774, 9.624, 4.937], [9.281, 6.594, 9.577], [0.706, 9.789, 8.651], [6.18, 0.118, 3.048], [7.449, 4.351, 7.13], [6.418, 6.181, 4.536], [6.704, 8.755, 0.474], [9.42, 9.148, 2.013], [4.488, 3.728, 5.57], [6.32, 5.681, 1.037], [9.328, 6.697, 5.933], [9.532, 5.628, 2.49], [3.024, 1.167, 3.432], [1.753, 6.146, 4.815], [4.176, 8.961, 5.332]], "Zn": [[3.835, 7.47, 2.398], [0.729, 2.905, 5.037], [1.128, 4.649, 7.685], [9.745, 1.623, 7.103], [4.851, 3.372, 2.118], [5.152, 0.53, 9.977], [7.855, 3.109, 4.483], [4.157, 6.067, 7.524]]}}, "run_times": ["melt and quench on the learned potential PET-MAD-S 1.6 (with VASP's single points, to correct its pressure), 6 runs (95 to 102 atoms): 2,345 to 5,993 s each on 16 vCPUs (AMD EPYC, Intel Xeon).", "r²SCAN+rVV10 relaxation in VASP, 6 runs (95 to 102 atoms): 569 to 2,147 s each on 16 vCPUs (AMD EPYC).", "r²SCAN response to a field in VASP, 4 runs (95 to 102 atoms): 1,137 to 2,718 s each on 16 vCPUs (AMD EPYC, Intel Xeon).", "r²SCAN+rVV10 force constants in VASP, 4 runs (95 to 102 atoms): 1,205 to 1,869 s each on 16 vCPUs (AMD EPYC).", "r²SCAN+rVV10 elastic constants in VASP, 6 runs (95 to 102 atoms): 1,687 to 3,046 s each on 16 vCPUs (AMD EPYC).", "HSE06 levels in VASP, 4 runs (95 to 102 atoms): 169 to 297 s each on 16 vCPUs (AMD EPYC, Intel Xeon).", "r²SCAN optical spectrum in VASP, 4 runs (95 to 102 atoms): 1,223 to 1,544 s each on 16 vCPUs (AMD EPYC, Intel Xeon)."]}